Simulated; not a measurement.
{"step": "the O vacancy + H₂ → 2 H on its cations", "site": "a vacancy of O", "place": "6.7 Å into the amorphous InGa₃Zn₂O₈ from interface 2, amorphous InGa₃Zn₂O₈ over amorphous Al₂O₃", "stack": "amorphous Al₂O₃ on amorphous InGa₃Zn₂O₈", "series": ["the reactions of one O vacancy (at O95, a vacancy of O) in a stack of amorphous Al₂O₃ on amorphous InGa₃Zn₂O₈, by the reagent", "the step the O vacancy + H₂ → 2 H on its cations, at the O vacancy of amorphous InGa₃Zn₂O₈ in a stack of amorphous Al₂O₃ on amorphous InGa₃Zn₂O₈, by its depth at interface 2, amorphous InGa₃Zn₂O₈ over amorphous Al₂O₃", "the O vacancy + H₂ → 2 H on its cations, at the vacancy that O95 leaves in a stack of amorphous Al₂O₃ on amorphous InGa₃Zn₂O₈, and in stacks made from the same glass, by the channel's share of In among In and Ga"], "model": "The clean cell has 270 atoms and is 11.0 × 11.0 Å in the plane. It repeats 14 Å of amorphous InGa₃Zn₂O₈ and 11 Å of amorphous Al₂O₃, with no vacuum. The periodic stack has 14 Å of amorphous InGa₃Zn₂O₈ and 11 Å of amorphous Al₂O₃, with two abrupt interfaces and no hydrogen. Both glasses were melted and quenched together, with walls to keep their cations from mixing, on the learned potential NEP89, and then annealed on the learned potential PET-MAD, while a restraint kept the layers from polarising along the normal. This one was chosen from 8 that r²SCAN relaxed, by their energies, gaps, built-in fields and odd coordinations. It was quenched as InGaZnO₄, and Ga then replaced half of the In, evenly in depth and on the sites with fewer neighbours. r²SCAN aged it by keeping whichever of 1022 local disturbances lowered it, and relaxed its atoms and its period at a fixed area. The glass rearranged on that replacement, with atoms moving by up to 2.2 Å, so a site may have other neighbours than in the InGaZnO₄ stack. It is one model of many possible local structures.", "method": "Plane-wave PAW DFT in our DFT code, with waves that fade out about a cutoff of 510 eV and end at 561, the one k-point (¼, ¼, ¼) and 0.01 eV of Gaussian smearing. A model of springs sketched routes for this step, with its possible partners and the sides from which they meet. A learned potential followed those, and proposed 3 routes. The meta-GGA r²SCAN took a single point at each one's top, and relaxed the ends of each, with all atoms free in a fixed lattice. It ran a climbing-image nudged elastic band of five inner images on 1 of them. The screened hybrid HSE06 then relaxed that route's ends and band again. The values in the double range-separated hybrid HISS are single points on HSE06's structures. The values in r²SCAN+rVV10 and the GGA RPBE are single points on r²SCAN's structures. The periodic images of each stage's fitted dipole are removed by this study's own model of layered dielectrics. Every functional's start, top and end were solved with a search for lower electronic states. This is one step at one site of one model, and another mechanism can be lower. The energies have no vibrations, tunnelling or temperature.", "known_errors": "Against 10 measured activation energies of H₂'s reaction with dangling bonds and of the H's loss, with zero-point terms, HSE06 was 0.35 eV off on average (16% of their size). That missed our marks, but beat predicting no change between like cases. The others' mean misses were: HISS 0.36 eV (17%), r²SCAN 0.39 eV (18%). At the Si and Ge of a channel, its barriers counted from H₂ in the gas were on average 0.33 eV too low (21%), and its energies to free an H atom 0.48 eV too high (18%). Some of the measured barriers count from H₂ dissolved in the oxide, which could move that first error by 0.1 eV (6%) either way. Those are all in Si, SiGe, SiC or SiO₂, and no other material's, passivant's or step's energy was checked. In 162 cases drawn at random, a wider search from another seed found a top over 0.1 eV lower in r²SCAN for 11, by up to 1.05 eV (65% of its barrier). In 124 cases, VASP's r²SCAN barrier on the same structures differed by 0.01 eV on average (0.9%). A site alone was relaxed once from the clean stack's structure, with no search for lower forms. ", "notes": ["The two paths differ in whether Ga29–O261 changes, so some of the functionals' spread may come from that."], "conventions": "The reaction energy is the end's less the start's. Each is this route's own local minimum, with the reactants or the products side by side, and their lowest form can lie well under it. Atoms keep their numbers in the clean stack, but for added ones and the site's own H, which follow those, and z runs across the layers. Each near atom is given in one periodic image, so a bond may cross the cell's edge. An IAO charge is an atom's charge in our DFT code's intrinsic atomic orbitals.", "bonds_in_HSE06": {"broken": ["Ga13–Ga17", "Zn60–O218", "H271–H272"], "formed": ["Ga13–H271", "Ga17–O131", "Zn52–H272", "Zn60–H272"]}, "barrier_eV": {"HSE06": 1.22, "HISS": 1.3, "r²SCAN": 1.14, "r²SCAN+rVV10": 1.14, "RPBE": 1.16}, "reverse_barrier_eV": {"HSE06": 0.88, "HISS": 0.95, "r²SCAN": 0.84, "r²SCAN+rVV10": 0.83, "RPBE": 0.69}, "reaction_energy_eV": {"HSE06": 0.34, "HISS": 0.35, "r²SCAN": 0.31, "r²SCAN+rVV10": 0.31, "RPBE": 0.47}, "eV over the neutral site alone and H₂ in the gas": {"start": {"HSE06": 0.62, "HISS": 0.58, "r²SCAN": 0.52, "r²SCAN+rVV10": 0.39, "RPBE": 0.95}, "end": {"HSE06": 0.96, "HISS": 0.93, "r²SCAN": 0.82, "r²SCAN+rVV10": 0.71, "RPBE": 1.42}}, "agreement_of_the_functionals": {"spread_of_the_barrier": "0.16 eV, or 13% of HSE06's barrier", "all_give_the_reaction_energy_one_sign": true}, "paths": {"HSE06": {"distance_along_it_angstrom": [0.0, 0.63, 1.36, 2.02, 2.62, 3.3, 3.88], "uncorrected_energy_eV": [0.0, 0.09, 0.41, 1.22, 0.69, 0.37, 0.34], "lengths_angstrom": {"Ga13–Ga17": [2.51, 2.51, 2.56, 2.78, 3.0, 3.22, 3.23], "Ga13–H271": [2.72, 2.47, 2.23, 1.91, 1.71, 1.64, 1.64], "Ga17–O131": [2.89, 2.86, 2.74, 2.59, 2.39, 2.05, 2.03], "Ga17–H271": [2.87, 2.62, 2.23, 1.78, 1.93, 1.98], "In23–H272": [2.91, 2.99, 3.0, 2.96, 3.11, 3.27, 3.27], "Zn52–H272": [2.38, 2.31, 2.48, 2.45, 2.08, 1.8, 1.77], "Zn60–O218": [2.26, 2.32, 2.61, 2.85, 2.86, 2.77, 2.68], "Zn60–H272": [2.08, 2.19, 1.98, 1.59, 1.61, 1.61], "H271–H272": [0.76, 0.75, 0.77, 1.24, 1.98, 2.56, 2.67]}}, "r²SCAN": {"distance_along_it_angstrom": [0.0, 0.7, 1.33, 2.03, 2.67, 3.24, 3.85], "uncorrected_energy_eV": [0.0, 0.12, 0.36, 1.14, 0.61, 0.34, 0.31], "lengths_angstrom": {"Ga13–Ga17": [2.49, 2.5, 2.54, 2.77, 3.01, 3.19, 3.21], "Ga13–H271": [2.73, 2.44, 2.25, 1.9, 1.7, 1.64, 1.63], "Ga17–O131": [2.9, 2.86, 2.76, 2.59, 2.36, 2.07, 2.04], "Ga17–H271": [2.87, 2.56, 2.22, 1.87, 1.78, 1.91, 1.96], "In23–H272": [2.92, 3.04, 3.04, 3.01, 3.17, 3.3, 3.29], "Ga29–O261": [2.71, 2.67, 2.6, 2.54, 2.53, 2.46, 2.29], "Zn52–H272": [2.36, 2.27, 2.43, 2.4, 2.02, 1.79, 1.76], "Zn60–O218": [2.28, 2.37, 2.61, 2.87, 2.88, 2.81, 2.74], "Zn60–H272": [2.07, 2.16, 1.97, 1.64, 1.58, 1.6, 1.6], "H271–H272": [0.76, 0.75, 0.77, 1.27, 2.06, 2.57, 2.68]}}}, "hydrogen's_vibrations_in_r²SCAN": {"moving_atoms_with_all_others_held": ["H271", "H272"], "harmonic_modes_per_cm": {"start": [370, 565, 618, 717, 772, 4098], "top": ["1017i", 579, 828, 962, 1196, 1532], "end": [551, 689, 806, 1112, 1614, 1702], "H₂ in the gas": [4437]}, "zero_point_energy_to_add_eV": {"barrier": {"H": -0.127, "D": -0.09}, "top_over_H₂_in_the_gas": {"H": 0.04, "D": 0.03}, "reverse_barrier": {"H": -0.085, "D": -0.06}, "reaction_energy": {"H": -0.041, "D": -0.029}}}, "rates": {"about": "Estimates as (kT/h) exp(−barrier/kT), with any zero-point term above, and with no entropy or tunnelling. They are for atoms that already lie as at that end, so the supply of a reactant isn't in them. A barrier under 0.15 eV has none, nor has a path with no top between its ends, or an end that is held or that lies over a dip. The isotope ratio is from the harmonic partition functions of the modes above. An error of 0.1 eV is a factor of 18 at 125 °C, and of 6 at 400 °C.", "forward at 125 °C": {"log10_per_second": {"HSE06": -0.9, "HISS": -1.9, "r²SCAN": 0.1, "r²SCAN+rVV10": 0.1, "RPBE": -0.2}, "spread_in_decades": 2.0, "rate_over_that_with_D_for_every_moving_H": 4.0}, "forward at 400 °C": {"log10_per_second": {"HSE06": 5.0, "HISS": 4.4, "r²SCAN": 5.6, "r²SCAN+rVV10": 5.6, "RPBE": 5.4}, "spread_in_decades": 1.2, "rate_over_that_with_D_for_every_moving_H": 2.6}, "reverse at 125 °C": {"log10_per_second": {"HSE06": 2.9, "HISS": 2.0, "r²SCAN": 3.4, "r²SCAN+rVV10": 3.5, "RPBE": 5.3}, "spread_in_decades": 3.3, "rate_over_that_with_D_for_every_moving_H": 2.2}, "reverse at 400 °C": {"log10_per_second": {"HSE06": 7.2, "HISS": 6.7, "r²SCAN": 7.5, "r²SCAN+rVV10": 7.6, "RPBE": 8.6}, "spread_in_decades": 1.9, "rate_over_that_with_D_for_every_moving_H": 1.7}}, "electrons_in_HSE06": {"gap of amorphous InGa₃Zn₂O₈, eV": 2.86, "start": {"iao_charges": {"H271": 0.05, "H272": -0.04, "Ga13": 0.73, "Ga17": 0.72, "In23": 1.13}, "localised orbitals over the valence edge of amorphous InGa₃Zn₂O₈": [{"eV": 0.38, "spin": "both", "filling": 1.0, "largest_shares": {"Ga17": 0.19, "Ga13": 0.19, "O243": 0.09, "O64": 0.06}}]}, "top": {"iao_charges": {"H271": -0.01, "H272": -0.4, "Ga13": 0.87, "Ga17": 0.88, "In23": 1.15}, "localised orbitals over the valence edge of amorphous InGa₃Zn₂O₈": [{"eV": 0.87, "spin": "both", "filling": 1.0, "largest_shares": {"H272": 0.28, "H271": 0.09, "Zn60": 0.08, "Ga13": 0.08}}, {"eV": 4.47, "spin": "both", "filling": 0.0, "largest_shares": {"In23": 0.12, "O258": 0.06, "H271": 0.05, "O140": 0.04}}]}, "end": {"iao_charges": {"H271": -0.18, "H272": -0.53, "Ga13": 0.95, "Ga17": 1.05, "In23": 1.16}, "localised orbitals over the valence edge of amorphous InGa₃Zn₂O₈": [{"eV": 0.6, "spin": "both", "filling": 1.0, "largest_shares": {"H272": 0.28, "O126": 0.17, "O68": 0.11, "Zn52": 0.08}}, {"eV": 4.48, "spin": "both", "filling": 0.0, "largest_shares": {"In23": 0.13, "H271": 0.06, "O258": 0.05, "O140": 0.05}}]}}, "ends_in_HSE06": {"start": [{"atom": "H271", "bonds_angstrom": {"H272": 0.758}}, {"atom": "H272", "bonds_angstrom": {"H271": 0.758}}, {"atom": "Ga13", "bonds_angstrom": {"O129": 1.835, "O85": 1.867, "O245": 1.931, "Ga17": 2.508}, "bond_angles_degrees": [90.8, 97.6, 103.6, 103.8, 123.9, 127.9]}, {"atom": "Ga17", "bonds_angstrom": {"O64": 1.866, "O238": 1.966, "Ga13": 2.508}, "bond_angles_degrees": [89.4, 92.0, 108.3, 110.2, 116.8, 141.8]}, {"atom": "In23", "bonds_angstrom": {"O258": 2.008, "O127": 2.136, "O232": 2.201, "O140": 2.202, "O227": 2.358}}], "end": [{"atom": "H271", "bonds_angstrom": {"Ga13": 1.636}}, {"atom": "H272", "bonds_angstrom": {"Zn60": 1.611, "Zn52": 1.769}, "bond_angles_degrees": [99.3]}, {"atom": "Ga13", "bonds_angstrom": {"H271": 1.636, "O129": 1.788, "O245": 1.836, "O85": 1.838}, "bond_angles_degrees": [101.4, 107.3, 109.6, 111.5, 113.1, 113.4]}, {"atom": "Ga17", "bonds_angstrom": {"O64": 1.807, "O243": 1.828, "O238": 1.892, "O131": 2.033}, "bond_angles_degrees": [81.9, 83.7, 94.1, 96.0, 131.0, 131.6]}, {"atom": "In23", "bonds_angstrom": {"O258": 2.007, "O127": 2.136, "O140": 2.178, "O232": 2.195, "O227": 2.381}}]}, "near_atoms_in_HSE06_angstrom": {"start": {"H272": [-0.26, -0.06, -0.08], "H271": [0.27, -0.53, 0.19], "Zn60": [-1.36, -0.62, 1.59], "Zn52": [-1.32, -1.91, -1.13], "O126": [-0.08, -0.92, -2.23], "O232": [-1.05, 1.73, -1.55], "O263": [1.74, -1.76, 0.76], "O140": [1.31, 1.25], "O129": [0.42, -0.33, 2.64], "Ga16": [0.0, 0.81, -2.71], "Ga13": [1.69, 0.86, 2.05], "Ga17": [2.45, 1.26, -0.3], "In23": [-0.56, 2.81, 0.31], "O68": [-2.34, -1.91, 0.46], "O238": [1.79, 1.3, -2.16], "Zn57": [-3.17, 1.67, -0.34], "O64": [3.77, -0.06, -0.17], "Ga29": [3.52, -1.35, 1.15], "O258": [0.66, 3.89, 1.48], "O245": [3.36, -0.01, 2.47], "O243": [3.04, 3.04, -0.5], "O85": [1.73, 2.15, 3.4], "O227": [0.21, 4.01, -1.56], "O127": [-2.43, 3.51, -0.45], "Zn58": [1.94, 3.34, -2.2], "O218": [-2.51, -0.3, 3.51], "Ga4": [-1.61, 3.63, -2.16], "Ga19": [3.17, 0.92, -3.48], "O131": [4.52, 1.32, -2.33], "Ga37": [5.42, 0.36, -1.03]}, "top, those over 0.1 Å from the start": {"H272": [0.0, 0.0, 0.0], "H271": [0.98, 0.65, 0.4], "Zn60": [-1.06, -0.45, 1.2], "Zn52": [-1.22, -1.82, -1.09], "Ga13": [1.72, 0.75, 2.16], "Ga17": [2.57, 1.17, -0.46], "In23": [-0.65, 2.87, 0.3], "O64": [3.81, -0.12, -0.11], "Ga29": [3.58, -1.42, 1.24], "O243": [2.98, 2.98, -0.44], "O218": [-2.56, -0.3, 3.62], "O131": [4.43, 1.28, -2.26]}, "end, those over 0.1 Å from the start": {"H272": [-0.35, -0.46, -0.11], "H271": [1.54, 1.26, 0.65], "Zn60": [-1.12, -0.6, 1.3], "Zn52": [-1.16, -1.75, -1.01], "O126": [-0.09, -0.94, -2.47], "O263": [-1.74, 0.82], "Ga13": [1.73, 0.79, 2.21], "Ga17": [2.92, 1.23, -0.76], "O68": [-2.53, -2.02, 0.41], "O238": [1.8, 1.31, -2.29], "O64": [3.87, -0.12, -0.04], "Ga29": [3.66, -1.42, 1.36], "O218": [-2.6, -0.33, 3.52], "Ga19": [3.17, 0.89, -3.61], "O131": [4.37, 1.2, -2.18], "Ga37": [5.52, 0.25, -0.94]}}, "run_times": ["r²SCAN relaxation in our DFT code (270 atoms): 85 s on 16 vCPUs (AMD EPYC).", "r²SCAN single point with a search for lower states in our DFT code, 5 runs (269 to 271 atoms): 137 to 215 s each on 16 vCPUs (AMD EPYC, Intel Xeon).", "sketches of the reaction's routes from a model of springs: 6 s on 2 vCPUs (AMD EPYC).", "searches for saddles and their ends with a learned potential, and not DFT (271 atoms): 93 s on one shared H100.", "r²SCAN single point in our DFT code, 3 runs (271 atoms): 72 to 128 s each on 16 vCPUs (Intel Xeon).", "r²SCAN relaxation of a reaction's end in our DFT code, 7 runs (269 to 271 atoms): 110 to 162 s each on 16 vCPUs (AMD EPYC, Intel Xeon).", "r²SCAN elastic band in our DFT code (271 atoms): 1,405 s on 16 vCPUs (Intel Xeon).", "HSE06 relaxation in our DFT code (270 atoms): 25 s on one H200.", "HSE06 single point with a search for lower states in our DFT code (270 atoms): 588 s on 32 vCPUs (AMD EPYC).", "HSE06 relaxation of a reaction's end in our DFT code, 3 runs (269 to 271 atoms): 14 to 24 s each on one H200.", "HSE06 elastic band in our DFT code (271 atoms): 98 s on one H200.", "HSE06 single point with a search for lower states in our DFT code, 4 runs (269 to 271 atoms): 33 to 40 s each on one H200.", "HISS single point with a search for lower states in our DFT code, 4 runs (269 to 271 atoms): 50 to 65 s each on one H200.", "HISS single point with a search for lower states in our DFT code (270 atoms): 559 s on 32 vCPUs (AMD EPYC).", "RPBE single point with a search for lower states in our DFT code, 5 runs (269 to 271 atoms): 100 to 208 s each on 16 vCPUs (AMD EPYC, Intel Xeon).", "r²SCAN+rVV10 single point with a search for lower states in our DFT code, 5 runs (269 to 271 atoms): 118 to 158 s each on 16 vCPUs (AMD EPYC).", "r²SCAN displacements of hydrogen in our DFT code, 3 runs (271 atoms): 248 to 340 s each on 16 vCPUs (AMD EPYC, Intel Xeon)."]}